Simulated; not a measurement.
{"formula": "C16H14BrNO2S2", "space_group": "P-1", "property": "band gap", "method": {"name": "HSE06, without phonons or spin–orbit coupling, but for the values that name the coupling", "program": "dft", "known_error": ""}, "notes": ["Coordinates of k are in the reciprocal axes of the conventional cell."], "structure": {"cell": {"a": 6.519, "b": 7.452, "c": 16.809, "alpha": 84.56, "beta": 82.79, "gamma": 83.15}, "sites": [["C", "2i", 0.0045, 0.4597, 0.3794], ["C", "2i", 0.0865, 0.4462, 0.8174], ["C", "2i", 0.0993, 0.4722, 0.1484], ["C", "2i", 0.1861, 0.7228, 0.843], ["C", "2i", 0.2489, 0.5576, 0.8119], ["C", "2i", 0.2713, 0.807, 0.0121], ["C", "2i", 0.3047, 0.8738, 0.8465], ["C", "2i", 0.3093, 0.9148, 0.6474], ["C", "2i", 0.3173, 0.2817, 0.405], ["C", "2i", 0.3403, 0.8595, 0.5696], ["C", "2i", 0.3544, 0.2282, 0.3273], ["C", "2i", 0.4104, 0.7263, 0.4182], ["C", "2i", 0.4341, 0.9368, 0.7822], ["C", "2i", 0.4508, 0.9166, 0.2111], ["C", "2i", 0.4582, 0.8715, 0.7004], ["C", "2i", 0.4736, 0.2394, 0.4571], ["H", "2i", 0.0626, 0.6411, 0.6495], ["H", "2i", 0.0904, 0.5447, 0.3334], ["H", "2i", 0.1033, 0.312, 0.7961], ["H", "2i", 0.1174, 0.4578, 0.5861], ["H", "2i", 0.1497, 0.7204, 0.0096], ["H", "2i", 0.2482, 0.5255, 0.1399], ["H", "2i", 0.2191, 0.8939, 0.5307], ["H", "2i", 0.2368, 0.2615, 0.2867], ["H", "2i", 0.2437, 0.8707, 0.0687], ["H", "2i", 0.2738, 0.6632, 0.4468], ["H", "2i", 0.3685, 0.8708, 0.403], ["H", "2i", 0.4072, 0.518, 0.7868], ["H", "2i", 0.4248, 0.7299, 1.0079], ["H", "2i", 0.4738, 0.6612, 0.3638], ["O", "2i", 0.1398, 0.3753, 0.436], ["O", "2i", 0.4282, 0.3012, 0.5305], ["N", "2i", 0.3554, 0.7941, 0.2118], ["S", "2i", 0.0759, 0.2618, 0.1207], ["S", "2i", 0.2646, 0.991, 0.934], ["Br", "2i", 0.0545, 0.0529, 0.6802]], "relaxed_in": "r²SCAN+rVV10", "starting_structure": "a measured one from the Crystallography Open Database"}, "values": {"band_gap_eV": 2.87, "gap_type": "indirect", "valence_top_at": "zone-boundary point k = (0, 0, 0.5)", "conduction_bottom_at": "zone-boundary point k = (0.5, 0.5, 0)", "least_direct_gap_eV": 2.94, "least_direct_gap_at": "zone-boundary point k = (0.5, 0.5, 0.5)", "band_gap_with_spin_orbit_eV": 2.87}, "ground_state": {"method": "r²SCAN+rVV10", "program": "dft", "energy_above_hull_meV_per_atom": 296, "band_gap_eV": 2.13, "magnetic_order": "none"}, "notes_on_the_results": {"notes": ["Spin–orbit coupling doesn't change the gap in r²SCAN on this structure, and so is taken not to change HSE06's."]}, "run_times": {"this_property": ["HSE06 single point with band energies (72 atoms, 12 k-points, bands at 6 k-points): 76 s on 32 vCPUs (Intel Xeon).", "r²SCAN single point, 2 runs (72 atoms): 4 s (12 k-points) and 15 s (60 k-points) on 16 vCPUs (AMD EPYC).", "r²SCAN single point with band energies, 3 runs (72 atoms, 12 k-points): from 14 s (bands at 51 k-points) to 36 s (bands at 55 k-points) on 16 vCPUs, summing to 74 s.", "r²SCAN+SOC single point with band energies (72 atoms, 12 k-points, with a search for the band edges over many further k-points): 75 s on 16 vCPUs (Intel Xeon).", "Together these used 85 vCPU-minutes.", "Of these, the runs added for a study of the band edges with spin–orbit coupling (methods run: r²SCAN, r²SCAN+SOC) used 45 vCPU-minutes.", "A calculation may also rest on runs that weren't added for it."]}}